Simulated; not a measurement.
{"formula": "Ta5Nb6Mo", "space_group": "Cmmm", "property": "relaxed structure and formation energy", "method": {"name": "r²SCAN", "program": "dft", "known_error": "On alloys and other crystals with few anions or none in our tests, it missed measured formation enthalpies by 0.05 eV per atom and volumes by 1.5% on average. Its competing phases and elements may have used any of our builds. Put on one zero, their energies agreed within 0.13 meV per atom in nine of ten, but about one magnetic run in fifty ended in another state."}, "notes": ["A learned potential took the relaxation's first steps, and DFT finished it. No distortion of lower symmetry was looked for, except any that an order of spins or orbitals brings, so the crystal may be unstable against one.", "The values with spin–orbit coupling rest on a further run, with no atom moved. All the others leave it out.", "The hull is built from a list of measured and predicted phases of these elements, in the same method. Most of those were relaxed by a learned potential and then loosely by DFT, which in a few left the potential's cell as it was.", "In our tests the cohesive energies of 22 transition metals missed by 0.4 eV per atom on average, and a compound carries its elements' errors in proportion.", "The states at the Fermi level are averaged over about 0.1 eV.", "A label such as Ta1 counts that element's sites, in the structure's order.", "The formation energy is relative to bcc Ta, bcc Nb and bcc Mo.", "Our list of phases has no other structure of this formula, so none was compared."], "values": {"formation_energy_eV_per_atom": -0.015, "energy_above_hull_meV_per_atom": 29, "cohesive_energy_eV_per_atom": 7.02, "band_gap_eV": 0.0, "states_at_fermi_level_per_eV_per_atom": 1.24, "unenhanced_sommerfeld_coefficient_mJ_per_K2_per_mol_of_atoms": 2.93, "density_g_per_cm3": 12.1, "volume_Å3_per_atom": 17.81, "magnetic_order": "none", "formation_energy_with_spin_orbit_eV_per_atom": -0.017, "band_gap_with_spin_orbit_eV": 0.0, "states_at_fermi_level_with_spin_orbit_per_eV_per_atom": 1.29, "dimensions_of_bonding": 3, "is_polar": false, "nearest_neighbours_Å": {"Nb–Mo": 2.8, "Ta–Nb": 2.82}, "neighbours": {"Ta1": "8 Nb (4 at 2.82 and 4 at 2.88 Å), 4 Ta at 3.29 Å and 2 Mo at 3.30 Å", "Ta2": "8 Nb (4 at 2.86, 2 at 2.88 and 2 at 2.89 Å) and 6 Ta (2 at 3.28, 2 at 3.29 and 2 at 3.30 Å)", "Ta3": "8 Nb (6 at 2.84 and 2 at 2.86 Å), 4 Ta (2 at 3.23 and 2 at 3.30 Å) and 2 Mo at 3.32 Å", "Nb1": "2 Mo at 2.83 Å, 6 Ta (2 at 2.86 and 4 at 2.88 Å) and 6 Nb (1 at 3.22, 4 at 3.25 and 1 at 3.38 Å)", "Nb2": "1 Mo at 2.80 Å, 7 Ta at 2.82 to 2.89 Å and 6 Nb at 3.25 to 3.36 Å", "Mo": "8 Nb (4 at 2.80 and 4 at 2.83 Å) and 6 Ta (2 at 3.30 and 4 at 3.32 Å)"}, "lowest_mixture_of_other_formulas": [{"formula": "Ta2Nb3", "space_group": "C2/m", "share_of_atoms": 0.355, "formation_energy_eV_per_atom": -0.005, "structure_is_by_analogy": true}, {"formula": "Ta3Nb13", "space_group": "Amm2", "share_of_atoms": 0.353, "formation_energy_eV_per_atom": -0.003, "structure_is_from": "Alexandria"}, {"formula": "Ta5Mo2", "space_group": "C2/m", "share_of_atoms": 0.292, "formation_energy_eV_per_atom": -0.141, "structure_is_from": "Alexandria"}], "energy_above_that_mixture_meV_per_atom": 29}, "structure": {"cell": {"a": 4.653, "b": 13.927, "c": 6.597}, "sites": [["Ta", "2a", 0, 0, 0], ["Ta", "4i", 0, 0.3328, 0], ["Ta", "4j", 0, 0.3302, 0.5], ["Nb", "4l", 0, 0.5, 0.2562], ["Nb", "8n", 0, 0.1631, 0.2525], ["Mo", "2d", 0, 0, 0.5]], "relaxed_in": "r²SCAN", "before_relaxation": {"source": "a calculated one from the Alexandria database", "space_group": "Cmmm", "cell": {"a": 4.683, "b": 14, "c": 6.594}, "sites": [["Ta", "2a", 0, 0, 0], ["Ta", "4i", 0, 0.3328, 0], ["Ta", "4j", 0, 0.3309, 0.5], ["Nb", "4l", 0, 0.5, 0.2555], ["Nb", "8n", 0, 0.1636, 0.2521], ["Mo", "2d", 0, 0, 0.5]]}}, "notes_on_the_results": {"notes": ["The relaxed crystal is itself among the listed phases, one from Alexandria.", "No lower state came from starting with parallel or opposed spins."]}, "run_times": {"relaxation_and_ground_state": ["The learned potential PET-MAD, first guess at the structure, which DFT may not use (12 atoms): 12 s on 4 vCPUs (AMD EPYC).", "r²SCAN single point, 17 runs (12 atoms): from 11 s (144 k-points, light settings) to 33 s (144 k-points, spin-polarised, light settings) on 4 vCPUs (AMD EPYC), summing to 6.2 min.", "r²SCAN single point, 4 runs: from 9 s (12 atoms, 432 k-points) to 18 s (24 atoms, 80 k-points, spin-polarised, light settings) on 16 vCPUs (AMD EPYC), summing to 57 s.", "r²SCAN relaxation, 2 runs (12 atoms): 15 s (200 k-points, 6 steps) and 17 s (432 k-points, 4 steps) on 16 vCPUs (AMD EPYC).", "r²SCAN single point with band energies (12 atoms, 192 k-points, bands at 188 k-points): 12 s on 16 vCPUs (AMD EPYC).", "r²SCAN single point with density of states (12 atoms, 135 k-points, 1,080-point k-mesh for the density of states): 11 s on 16 vCPUs (AMD EPYC).", "r²SCAN+SOC single point with density of states (12 atoms, 135 k-points, 1,080-point k-mesh for the density of states): 34 s on 16 vCPUs (AMD EPYC).", "Together these used 65 vCPU-minutes."]}}